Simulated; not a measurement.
{"series": "The ions of WCl2X, in the gas", "what_changes": "the ligand X", "about": "These values are gathered from the members' own records, and the series may have further members that aren't given here. A pair of members is compared in the methods that have both. The methods disagree on it if two put it in opposite orders, each by more than any stated margin, and it's otherwise too close to tell if one is within that margin. Signs are counted likewise. A percentage is null where the mean size is within the margin. Agreement between methods doesn't show that they're right.", "quantities": [{"quantity": "the vertical ionisation energy, in eV", "methods_and_checks": ["Single points in PySCF, in a triple-zeta basis with diffuse functions (quadruple zeta for CCSD(T)), on ωB97X-D3(BJ) structures, with a shared spin–orbit shift and, unless the value is vertical, zero-point energy. A member may never have been made. The check that follows covers only the members that are marked as within it. On 24 measured vertical ionisation energies of transition metals' compounds (d⁰ and d¹⁰ halides and oxides, metallocenes and two carbonyls), ωB97M-V is off by a mean of 0.22 eV (2.3%), which passes the limit of 5% that was set beforehand, as do its trends."], "members": [{"member": "WHCl2 (X = H)", "ωB97M-V": 8.46, "PBE0-D3(BJ)": 8.42, "r²SCAN-D4": 8.26, "B2GP-PLYP-D3(BJ)": 8.3, "CCSD(T)": 8.36}, {"member": "WFCl2 (X = F)", "ωB97M-V": 8.66, "PBE0-D3(BJ)": 8.63, "r²SCAN-D4": 8.44, "B2GP-PLYP-D3(BJ)": 8.52, "CCSD(T)": 8.59}, {"member": "WCl3 (X = Cl)", "ωB97M-V": 8.54, "PBE0-D3(BJ)": 8.47, "r²SCAN-D4": 8.28, "B2GP-PLYP-D3(BJ)": 8.34, "CCSD(T)": 8.43}, {"member": "WCl2Br (X = Br)", "ωB97M-V": 8.44, "PBE0-D3(BJ)": 8.35, "r²SCAN-D4": 8.15, "B2GP-PLYP-D3(BJ)": 8.21, "CCSD(T)": 8.31}, {"member": "WCl2(NH2) (X = NH2, amido)", "ωB97M-V": 8.03, "PBE0-D3(BJ)": 7.98, "r²SCAN-D4": 7.81, "B2GP-PLYP-D3(BJ)": 7.87, "CCSD(T)": 7.95}, {"member": "WCl2(OH) (X = OH, hydroxo)", "ωB97M-V": 8.31, "PBE0-D3(BJ)": 8.25, "r²SCAN-D4": 8.06, "B2GP-PLYP-D3(BJ)": 8.13, "CCSD(T)": 8.22}], "agreement": {"margin": 0.05, "all methods": {"on_each_member's_sign": {"agree": 6, "disagree": 0}, "on_each_pair's_order": {"agree": 13, "disagree": 0, "too_close_to_tell": 2}}, "PBE0-D3(BJ) against ωB97M-V": {"on_each_member's_sign": {"agree": 6, "disagree": 0}, "on_each_pair's_order": {"agree": 13, "disagree": 0, "too_close_to_tell": 2}, "mean_difference": -0.0567, "mean_absolute_difference_as_percent_of_the_mean_size": 0.7, "mean_absolute_difference_in_changes_between_members_as_percent_of_their_mean_size": 10.4}, "r²SCAN-D4 against ωB97M-V": {"on_each_member's_sign": {"agree": 6, "disagree": 0}, "on_each_pair's_order": {"agree": 13, "disagree": 0, "too_close_to_tell": 2}, "mean_difference": -0.24, "mean_absolute_difference_as_percent_of_the_mean_size": 2.9, "mean_absolute_difference_in_changes_between_members_as_percent_of_their_mean_size": 15.5}, "B2GP-PLYP-D3(BJ) against ωB97M-V": {"on_each_member's_sign": {"agree": 6, "disagree": 0}, "on_each_pair's_order": {"agree": 13, "disagree": 0, "too_close_to_tell": 2}, "mean_difference": -0.178, "mean_absolute_difference_as_percent_of_the_mean_size": 2.1, "mean_absolute_difference_in_changes_between_members_as_percent_of_their_mean_size": 15.3}, "CCSD(T) against ωB97M-V": {"on_each_member's_sign": {"agree": 6, "disagree": 0}, "on_each_pair's_order": {"agree": 14, "disagree": 0, "too_close_to_tell": 1}, "mean_difference": -0.0967, "mean_absolute_difference_as_percent_of_the_mean_size": 1.1, "mean_absolute_difference_in_changes_between_members_as_percent_of_their_mean_size": 10.4}}}, {"quantity": "the adiabatic ionisation energy, in eV", "methods_and_checks": ["Single points in PySCF, in a triple-zeta basis with diffuse functions (quadruple zeta for CCSD(T)), on ωB97X-D3(BJ) structures, with a shared spin–orbit shift and, unless the value is vertical, zero-point energy. A member may never have been made. Each ion has the lowest form that any start reached. Other isomers weren't searched for, and may lie lower. The check that follows covers only the members that are marked as within it. On 23 measured adiabatic ionisation energies of transition metals' compounds (small oxides, carbonyls, Cp compounds and three monofluorides), ωB97M-V is off by a mean of 0.22 eV (2.9%), which passes the limit of 5% that was set beforehand, as do its trends."], "members": [{"member": "WHCl2 (X = H)", "ωB97M-V": 8.17, "PBE0-D3(BJ)": 8.13, "r²SCAN-D4": 8.0, "B2GP-PLYP-D3(BJ)": 8.03, "CCSD(T)": 8.11}, {"member": "WFCl2 (X = F)", "note": "The singlet of WFCl2⁺ lies too close to its triplet to be sure of its spin.", "ωB97M-V": 8.34, "PBE0-D3(BJ)": 8.28, "r²SCAN-D4": 8.13, "B2GP-PLYP-D3(BJ)": 8.21, "CCSD(T)": 8.32}, {"member": "WCl3 (X = Cl)", "note": "The singlet of WCl3⁺ lies too close to its triplet to be sure of its spin.", "ωB97M-V": 8.31, "PBE0-D3(BJ)": 8.22, "r²SCAN-D4": 8.07, "B2GP-PLYP-D3(BJ)": 8.13, "CCSD(T)": 8.25}, {"member": "WCl2Br (X = Br)", "note": "The singlet of WCl2Br⁺ lies too close to its triplet to be sure of its spin.", "ωB97M-V": 8.22, "PBE0-D3(BJ)": 8.12, "r²SCAN-D4": 7.97, "B2GP-PLYP-D3(BJ)": 8.01, "CCSD(T)": 8.15}, {"member": "WCl2(NH2) (X = NH2, amido)", "note": "The singlet of WCl2(NH2)⁺ lies too close to its triplet to be sure of its spin.", "ωB97M-V": 7.7, "PBE0-D3(BJ)": 7.65, "r²SCAN-D4": 7.51, "B2GP-PLYP-D3(BJ)": 7.58, "CCSD(T)": 7.69}, {"member": "WCl2(OH) (X = OH, hydroxo)", "note": "The singlet of WCl2(OH)⁺ lies too close to its triplet to be sure of its spin.", "ωB97M-V": 7.7, "PBE0-D3(BJ)": 7.67, "r²SCAN-D4": 7.54, "B2GP-PLYP-D3(BJ)": 7.58, "CCSD(T)": 7.69}], "agreement": {"margin": 0.05, "all methods": {"on_each_member's_sign": {"agree": 6, "disagree": 0}, "on_each_pair's_order": {"agree": 12, "disagree": 0, "too_close_to_tell": 3}}, "PBE0-D3(BJ) against ωB97M-V": {"on_each_member's_sign": {"agree": 6, "disagree": 0}, "on_each_pair's_order": {"agree": 12, "disagree": 0, "too_close_to_tell": 3}, "mean_difference": -0.0617, "mean_absolute_difference_as_percent_of_the_mean_size": 0.8, "mean_absolute_difference_in_changes_between_members_as_percent_of_their_mean_size": 10.0}, "r²SCAN-D4 against ωB97M-V": {"on_each_member's_sign": {"agree": 6, "disagree": 0}, "on_each_pair's_order": {"agree": 12, "disagree": 0, "too_close_to_tell": 3}, "mean_difference": -0.203, "mean_absolute_difference_as_percent_of_the_mean_size": 2.5, "mean_absolute_difference_in_changes_between_members_as_percent_of_their_mean_size": 13.4}, "B2GP-PLYP-D3(BJ) against ωB97M-V": {"on_each_member's_sign": {"agree": 6, "disagree": 0}, "on_each_pair's_order": {"agree": 12, "disagree": 0, "too_close_to_tell": 3}, "mean_difference": -0.15, "mean_absolute_difference_as_percent_of_the_mean_size": 1.9, "mean_absolute_difference_in_changes_between_members_as_percent_of_their_mean_size": 12.6}, "CCSD(T) against ωB97M-V": {"on_each_member's_sign": {"agree": 6, "disagree": 0}, "on_each_pair's_order": {"agree": 12, "disagree": 0, "too_close_to_tell": 3}, "mean_difference": -0.0383, "mean_absolute_difference_as_percent_of_the_mean_size": 0.5, "mean_absolute_difference_in_changes_between_members_as_percent_of_their_mean_size": 9.6}}}, {"quantity": "the adiabatic electron affinity, in eV", "methods_and_checks": ["Single points in PySCF, in a triple-zeta basis with diffuse functions (quadruple zeta for CCSD(T)), on ωB97X-D3(BJ) structures, with a shared spin–orbit shift and, unless the value is vertical, zero-point energy. A member may never have been made. Each ion has the lowest form that any start reached. Other isomers weren't searched for, and may lie lower. The check that follows covers only the members that are marked as within it. On 36 measured adiabatic electron affinities of transition metals' compounds (mostly oxides and carbonyls, with only two halides), ωB97M-V is off by a mean of 0.20 eV (9.8%), which passes the limit of 12% that was set beforehand, as do its trends."], "members": [{"member": "WHCl2 (X = H)", "ωB97M-V": 1.79, "PBE0-D3(BJ)": 1.77, "r²SCAN-D4": 1.75, "B2GP-PLYP-D3(BJ)": 1.71, "CCSD(T)": 1.81}, {"member": "WFCl2 (X = F)", "note": "The triplet of WFCl2⁻ lies too close to its quintet to be sure of its spin.", "ωB97M-V": 1.49, "PBE0-D3(BJ)": 1.46, "r²SCAN-D4": 1.42, "B2GP-PLYP-D3(BJ)": 1.42, "CCSD(T)": 1.52}, {"member": "WCl3 (X = Cl)", "ωB97M-V": 1.84, "PBE0-D3(BJ)": 1.79, "r²SCAN-D4": 1.73, "B2GP-PLYP-D3(BJ)": 1.74, "CCSD(T)": 1.85}, {"member": "WCl2Br (X = Br)", "ωB97M-V": 1.94, "PBE0-D3(BJ)": 1.87, "r²SCAN-D4": 1.81, "B2GP-PLYP-D3(BJ)": 1.82, "CCSD(T)": 1.94}, {"member": "WCl2(NH2) (X = NH2, amido)", "note": "The methods disagree on the spin of WCl2(NH2)⁻: the quintet is lower in PBE0-D3(BJ), by up to 0.06 eV. The relaxed WCl2(NH2)⁻ is taken as the triplet in every method.", "ωB97M-V": 1.03, "PBE0-D3(BJ)": 0.88, "r²SCAN-D4": 0.91, "B2GP-PLYP-D3(BJ)": 1.08, "CCSD(T)": 1.13}, {"member": "WCl2(OH) (X = OH, hydroxo)", "note": "The methods disagree on the spin of WCl2(OH)⁻: the quintet is lower in PBE0-D3(BJ) and r²SCAN-D4, by up to 0.08 eV. The relaxed WCl2(OH)⁻ is taken as the triplet in every method.", "ωB97M-V": 1.26, "PBE0-D3(BJ)": 1.11, "r²SCAN-D4": 1.14, "B2GP-PLYP-D3(BJ)": 1.3, "CCSD(T)": 1.36}], "agreement": {"margin": 0.05, "all methods": {"on_each_member's_sign": {"agree": 6, "disagree": 0}, "on_each_pair's_order": {"agree": 14, "disagree": 0, "too_close_to_tell": 1}}, "PBE0-D3(BJ) against ωB97M-V": {"on_each_member's_sign": {"agree": 6, "disagree": 0}, "on_each_pair's_order": {"agree": 14, "disagree": 0, "too_close_to_tell": 1}, "mean_difference": -0.0783, "mean_absolute_difference_as_percent_of_the_mean_size": 5.0, "mean_absolute_difference_in_changes_between_members_as_percent_of_their_mean_size": 15.6}, "r²SCAN-D4 against ωB97M-V": {"on_each_member's_sign": {"agree": 6, "disagree": 0}, "on_each_pair's_order": {"agree": 14, "disagree": 0, "too_close_to_tell": 1}, "mean_difference": -0.0983, "mean_absolute_difference_as_percent_of_the_mean_size": 6.3, "mean_absolute_difference_in_changes_between_members_as_percent_of_their_mean_size": 9.3}, "B2GP-PLYP-D3(BJ) against ωB97M-V": {"on_each_member's_sign": {"agree": 6, "disagree": 0}, "on_each_pair's_order": {"agree": 14, "disagree": 0, "too_close_to_tell": 1}, "mean_difference": -0.0467, "mean_absolute_difference_as_percent_of_the_mean_size": 4.9, "mean_absolute_difference_in_changes_between_members_as_percent_of_their_mean_size": 19.4}, "CCSD(T) against ωB97M-V": {"on_each_member's_sign": {"agree": 6, "disagree": 0}, "on_each_pair's_order": {"agree": 14, "disagree": 0, "too_close_to_tell": 1}, "mean_difference": 0.0433, "mean_absolute_difference_as_percent_of_the_mean_size": 2.8, "mean_absolute_difference_in_changes_between_members_as_percent_of_their_mean_size": 11.8}}}, {"quantity": "the peak of the total cross section for ionisation by electrons, in Å²", "methods_and_checks": ["The binary-encounter-Bethe (BEB) model, on PySCF's Hartree–Fock orbitals with its threshold moved to DFT's ionisation energy, or on G₀W₀'s levels from ωB97X-D3(BJ). Both have core potentials beyond Ne. On 1 measured peak cross section of a transition metal's compound, BEB on Hartree–Fock's levels is off by 0.30 Å² (2.0%), but that is too few to judge."], "members": [{"member": "WHCl2 (X = H)", "BEB on Hartree–Fock's levels": 11.2, "BEB on G₀W₀'s levels": 13.0}, {"member": "WFCl2 (X = F)", "BEB on Hartree–Fock's levels": 11.2, "BEB on G₀W₀'s levels": 13.0}, {"member": "WCl3 (X = Cl)", "BEB on Hartree–Fock's levels": 13.7, "BEB on G₀W₀'s levels": 15.6}, {"member": "WCl2Br (X = Br)", "BEB on Hartree–Fock's levels": 14.2, "BEB on G₀W₀'s levels": 16.5}, {"member": "WCl2(NH2) (X = NH2, amido)", "BEB on Hartree–Fock's levels": 13.5, "BEB on G₀W₀'s levels": 15.7}, {"member": "WCl2(OH) (X = OH, hydroxo)", "BEB on Hartree–Fock's levels": 12.3, "BEB on G₀W₀'s levels": 14.4}], "agreement": {"BEB on G₀W₀'s levels against BEB on Hartree–Fock's levels": {"on_each_member's_sign": {"agree": 6, "disagree": 0}, "on_each_pair's_order": {"agree": 13, "disagree": 1, "too_close_to_tell": 1}, "mean_difference": 2.02, "mean_absolute_difference_as_percent_of_the_mean_size": 15.9, "mean_absolute_difference_in_changes_between_members_as_percent_of_their_mean_size": 16.5}}}, {"quantity": "the mean static electronic polarisability, in Å³", "methods_and_checks": ["ωB97M-V without its VV10 term, in PySCF, with all electrons in x2c-TZVPPall and diffuse functions. The polarisability is the electronic part alone, from the dipole in small static fields. The check that follows covers only the members that are marked as within it. On 16 measured polarisabilities (of hydrides, halides, three metallocenes and OsO4), ωB97M-V is off by a mean of 0.31 Å³ (3.6%), which passes the limit of 6% that was set beforehand, as do its trends."], "members": [{"member": "WHCl2 (X = H)", "ωB97M-V": 10.7}, {"member": "WFCl2 (X = F)", "ωB97M-V": 10.1}, {"member": "WCl3 (X = Cl)", "ωB97M-V": 12.3}, {"member": "WCl2Br (X = Br)", "ωB97M-V": 13.5}, {"member": "WCl2(NH2) (X = NH2, amido)", "ωB97M-V": 11.9}, {"member": "WCl2(OH) (X = OH, hydroxo)", "ωB97M-V": 11.0}]}]}